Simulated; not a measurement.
{"property": "capture of carriers at a defect's level", "host": "zircon, ZrSiO₄", "formula": "ZrSiO4", "space_group": "I4_1/amd", "defect": "an interstitial H", "symbol": "H_i", "level": "(0/-1)", "method": "Every value is calculated by DFT, and not measured, in our plane-wave PAW DFT code. Each is under its method's name: the screened hybrid HSE06; DD-r²SCAN, which is r²SCAN with a share of 1/ε∞ = 0.257 of unscreened exact exchange; the middle-range hybrid HISS; or plain r²SCAN, whose gap is too narrow. The cell has 180 sites, on r²SCAN's lattice, with one mean-value k-point and smooth cutoffs centred on 510 eV (HSE06 and HISS) and 540 eV (DD-r²SCAN and r²SCAN). Each charge's start came from a search of many sites, shapes and spins in r²SCAN and HSE06, on an earlier build. HSE06 relaxed those starts. To find two states that a downhill path joins, one charge's structure is then given the other charge and relaxed. Each method relaxed both states at those spins, and followed each along the line through the minima, with closed shells kept unpolarised. Lower electronic states were searched for at both minima's structures, and not at the other points. The points take a looser SCF tolerance than the default, which moved a test's energy by under 0.2 meV. Where the carrier leaves its orbital on the defect, the difference of the two curves is extended as a straight line. Levels have Kumagai and Oba's correction (Phys. Rev. B 89, 195205), and count from that method's own band edges. The ions beyond the cell are added, as a second vibration that a point charge displaces, to the relaxation energies, Huang–Rhys factors, light, barriers and cross-sections. Cross-sections follow Alkauskas, Yan and Van de Walle (Phys. Rev. B 90, 075202), on each method's anharmonic curves. All take HSE06's electron–phonon coupling with the bands within 26 meV of the edge, uncorrected for the cell's charge, and a point charge's Sommerfeld factor at HSE06's harmonic mean mass. That analysis is by our own code. There is no spin–orbit coupling, dispersion term, vibrational entropy or narrowing of the gap by vibrations.", "lab_check": {"result": "This kind missed most of the marks that were set before it was compared with measurements. Only its levels passed. The figures are HSE06's, mostly for Si, Ge and GaN, and no gate oxide or silicon nitride was checked.", "levels": "Passed in HSE06 and DD-r²SCAN, and missed in the other two. 55 of 57 were found, and missed by 0.13 eV on average (10% of the gap), and by up to 0.67. DD-r²SCAN's missed by 0.13, HISS's by 0.18 and r²SCAN's by 0.28. Differences within a host missed by 0.14 eV, which is 90% of their mean size, though those over 0.2 eV had the right sign in 93% of pairs. The only three in oxides (Ga₂O₃ and ZnO) were all about 0.4 eV too shallow (34 to 71% of their depth). HSE06's gaps of GaN and AlN are 8% too narrow, and the other hybrids' 5 to 16% too wide. Oxides' gaps may be further off.", "relaxation_energies": "Missed. 20 were too large by 0.17 eV on average (53% of the measured mean), as an offset and not a factor, and the other hybrids' were larger still. In GaN about 0.07 eV of that comes from how the measured ones are defined. Changes within a host were good to 28%, and those over 0.1 eV had the right sign in 96% of pairs. Ten phonon energies were 37% too low, largely as they leave out the ions beyond the cell.", "light": "Missed. All 16 energies were too low, by 0.45 eV on average (17%; DD-r²SCAN's missed by 12% and HISS's by 11%) and by up to 1.3 in ZnO, though changes over 0.2 eV within a host all had the right sign. Ten widths in GaN were within 11% on average, but their order was unreliable.", "cross_sections": "Missed badly. 30 of 44 got a value. The 16 that release under three times their relaxation energy were off by a median factor of 10, and by up to 10⁵. The other 14 were off by a median factor of about 6,000, and by up to 10¹⁰ or more, nearly all too low, as were all 7 at attractive centres.", "barriers": "Missed. The cross-sections' own had a value for only 11, which missed by 0.02 eV on average, or as much as their size. Of the 16 classical barriers on the curves, 8 were under 0.1 eV, and the rest were 0.12 to 2.3 eV. So a high barrier or a small cross-section here doesn't show that the real capture is slow."}, "known_error": "A random sample, of 69 levels of 25 defects, was repeated in HSE06 in a cell about twice as large, at one k-point. In gaps over 2 eV the levels moved by 0.3% of the gap on average, the relaxation energies by 1.5% of their mean and the barriers by 5% of theirs. In narrower gaps those were 1.3%, 7% and 27%, the last mostly in a few cases. Cross-sections typically moved under twofold, but at worst by over 10⁵ (in Ge). By the later, fuller set of those repeats, about one in nine distances between the minima, and one in seven Huang–Rhys factors, moved by 10% or more. Searching 26 crossings in all coordinates changed their barriers by about 20% of their mean, and lowered 5 by over 0.1 eV. In a small cell, VASP's HSE06 repeated 172 sums of the two relaxation energies to 0.3% of their mean in the wider gaps, and to 0.5% in the narrower. In one more it ended in another electronic state, and was 55% higher. A barrier that rests on an extended curve is rough. Searching 61 defects again, with three times the random moves, found a lower state at 7 of their 183 stable charges (4%).", "definitions": "Q is the mass-weighted distance along the straight line from the higher charge's minimum (x = 0) to the lower's (x = 1). A charge's relaxation energy is its energy at the other's structure above its own minimum. Its phonon energy is from the cell's curvature along Q about that minimum, and its Huang–Rhys factor counts the phonons in its relaxation. A barrier on the curves is the least classical energy at which the two states meet, with the carrier at its band's edge. Tunnelling or a crossing off the line can make a real activation energy far lower, and a repulsive centre's field adds to it. Marcus's is (released − λ)²/4λ, for the mean relaxation energy λ, where the two are within twofold. A capture is inverted if it releases more than the final charge's relaxation energy. Light's energies are vertical ones, between the level and that band's edge. They're given where they lie in the gap and both charges keep the carrier on the defect, and don't show that it glows. A width is at half height, for a Gaussian. It takes one vibration along the line for all those in the cell, and so is narrower than they would give wherever soft and stiff ones both take part. A cross-section is for direct capture by many phonons alone, into one final structure, and is the coefficient over √(3kT/m), with the density-of-states mass. It leaves out capture through excited or hydrogen-like states, other vibrations, Auger capture and light, so a real one can be far larger. The carrier is taken to be in its band, though many oxides trap holes by themselves. A host's atom between the sites, with an empty site beside it, has sometimes just swung aside by about 1 Å, with its bonds whole. A small v is a vacancy.", "notes_with_values_in_HSE06_unless_they_name_another_method": ["Some of these results are doubtful; see the notes after them."], "band_gap_eV": {"HSE06": 6.46, "DD-r²SCAN": 7.68, "HISS": 7.42, "r²SCAN": 5.24}, "level_above_valence_band_eV": {"HSE06": 3.35, "DD-r²SCAN": 4.14, "HISS": 4.07, "r²SCAN": 2.58}, "distance_between_the_minima_u½Å": {"HSE06": 2.6, "DD-r²SCAN": 2.74, "HISS": 2.77, "r²SCAN": 2.61}, "longest_move_of_an_atom_Å": {"HSE06": 0.64, "DD-r²SCAN": 0.73, "HISS": 0.73, "r²SCAN": 0.66}, "part_of_each_relaxation_energy_from_ions_beyond_the_cell_eV": 0.29, "states": [{"charge": 0, "net_spin_μB": 1, "structure_in_HSE06": "One H lies between the sites, with 2 Si at 1.92 Å and 4 O at 1.92 to 2.05 Å.", "relaxation_energy_eV": {"HSE06": 1.94, "DD-r²SCAN": 2.13, "HISS": 2.23, "r²SCAN": 1.75}, "phonon_energy_meV": {"HSE06": 44, "DD-r²SCAN": 43, "HISS": 43, "r²SCAN": 42}, "Huang_Rhys_factor": {"HSE06": 40.0, "DD-r²SCAN": 46.0, "HISS": 48.0, "r²SCAN": 37.0}}, {"charge": -1, "net_spin_μB": 0, "structure_in_HSE06": "One H lies between the sites, with 2 Si at 1.62 Å.", "relaxation_energy_eV": {"HSE06": 2.38, "DD-r²SCAN": 2.65, "HISS": 2.77, "r²SCAN": 2.23}, "phonon_energy_meV": {"HSE06": 54, "DD-r²SCAN": 55, "HISS": 55, "r²SCAN": 53}, "Huang_Rhys_factor": {"HSE06": 42.0, "DD-r²SCAN": 46.0, "HISS": 48.0, "r²SCAN": 40.0}}], "electron_capture": {"reaction": "H_i(0) + e⁻ → H_i(-1)", "centre": "neutral", "energy_released_eV": {"HSE06": 3.11, "DD-r²SCAN": 3.54, "HISS": 3.35, "r²SCAN": 2.65}, "barrier_on_the_curves_eV": {"HSE06": 0.07, "DD-r²SCAN": 0.08, "HISS": 0.03, "r²SCAN": 0.02}, "Marcus's_barrier_eV": {"HSE06": 0.1, "DD-r²SCAN": 0.14, "HISS": 0.07, "r²SCAN": 0.06}, "emitted_light_eV": {"HSE06": 0.73, "DD-r²SCAN": 0.88, "HISS": 0.58, "r²SCAN": 0.43}, "absorbed_light_that_frees_the_carrier_eV": {"HSE06": 5.05, "DD-r²SCAN": 5.66, "HISS": 5.58, "r²SCAN": 4.4}, "direct_multiphonon_cross_section_at_300_K_cm²": {"HSE06": 1.7e-15, "DD-r²SCAN": 1.1e-15, "HISS": 3.7e-15, "r²SCAN": 4.8e-15}, "its_range_among_the_hybrids_in_decades": 0.5, "in_HSE06": {"coupling_eV_per_u½Å": 0.018, "coupling_taken_at": "H_i(-1)", "Sommerfeld_factor_at_300_K": 1.0, "coefficient_at_300_K_cm³_per_s": 9.5e-09, "cross_section_cm²": {"150 K": 1.7e-15, "450 K": 1.9e-15}, "its_activation_energy_near_300_K_eV": 0.01}}, "hole_capture": {"reaction": "H_i(-1) + h⁺ → H_i(0)", "centre": "attractive", "energy_released_eV": {"HSE06": 3.35, "DD-r²SCAN": 4.14, "HISS": 4.07, "r²SCAN": 2.58}, "Marcus's_barrier_eV": {"HSE06": 0.16, "DD-r²SCAN": 0.32, "HISS": 0.25, "r²SCAN": 0.04}, "emitted_light_eV": {"HSE06": 1.41, "DD-r²SCAN": 2.02, "HISS": 1.83, "r²SCAN": 0.83}, "its_width_at_0_K_eV": {"HSE06": 0.67, "DD-r²SCAN": 0.69, "HISS": 0.71, "r²SCAN": 0.62}, "absorbed_light_that_frees_the_carrier_eV": {"HSE06": 5.73, "DD-r²SCAN": 6.8, "HISS": 6.83, "r²SCAN": 4.81}, "doubts_on_the_cross_section": "An attractive centre often captures much faster through its hydrogen-like states.", "direct_multiphonon_cross_section_at_300_K_cm²": {"HSE06": 2.6e-17, "DD-r²SCAN": 7e-21, "HISS": 2.4e-19, "r²SCAN": 5.8e-15}, "its_range_among_the_hybrids_in_decades": 3.6, "in_HSE06": {"coupling_eV_per_u½Å": 0.021, "coupling_taken_at": "H_i(0)", "Sommerfeld_factor_at_300_K": 20.0, "coefficient_at_300_K_cm³_per_s": 1.6e-10, "cross_section_cm²": {"150 K": 2.4e-17, "450 K": 5e-17}, "its_activation_energy_near_300_K_eV": 0.03}}, "agreement_between_methods": {"the_level_lies": {"in the gap's upper half": "HSE06, DD-r²SCAN and HISS", "in the gap's lower half": "r²SCAN"}, "the_lower_barrier_on_the_curves_is": {"the electron's": "HSE06, DD-r²SCAN, HISS and r²SCAN"}, "the_electron's_capture_is": {"inverted": "HSE06, DD-r²SCAN, HISS and r²SCAN"}, "the_hole's_capture_is": {"inverted": "HSE06, DD-r²SCAN, HISS and r²SCAN"}, "range_of_λ_among_the_hybrids_as_percent_of_its_mean": 14}, "atoms_in_HSE06": {"orbital_that_takes_the_carrier": "By Löwdin's projections at x = 0.5 and one k-point, which can make like atoms differ, it has 42% on H1 (mostly s), 9% on O1 (mostly p), 9% on O2 (mostly p), 6% on O3 (mostly p) and 6% on O4 (mostly p), and 1% on the half of the atoms that is furthest from the defect.", "bonds_and_near_distances_that_change_most_Å_from_0_to_-1": ["Si2–H1 1.924 → 1.616", "Si1–H1 1.924 → 1.616", "Zr2–O3 2.219 → 2.119", "Zr1–O4 2.219 → 2.119", "Si2–O8 1.630 → 1.715", "Si1–O7 1.630 → 1.715"], "columns": "atom | place at x = 0, in Å from the defect's middle | move to x = 1, in Å | moments at x = 0 and 1, in μB | Bader charges likewise", "nearest_atoms": ["H1 | 0.00 0.00 0.00 | 0.00 0.65 0.00 | 0.37 0.00 | -0.06 -0.74", "O1 | 1.80 -0.58 -0.33 | -0.03 -0.01 -0.04 | 0.12 0.00 | -1.50 -1.50", "O2 | -1.80 -0.58 0.33 | 0.03 -0.01 0.04 | 0.12 0.00 | -1.50 -1.50", "Si1 | 1.65 0.65 0.75 | -0.19 0.00 -0.06 | 0.07 0.00 | 3.29 3.27", "Si2 | -1.65 0.64 -0.75 | 0.19 0.00 0.06 | 0.07 0.00 | 3.29 3.27", "O3 | -0.46 0.66 -1.88 | 0.03 -0.01 -0.12 | 0.07 0.00 | -1.51 -1.49", "O4 | 0.46 0.66 1.88 | -0.03 -0.01 0.12 | 0.07 0.00 | -1.51 -1.49", "O5 | -1.65 1.85 0.34 | -0.12 0.03 0.03 | 0.01 0.00 | -1.53 -1.50", "O6 | 1.65 1.86 -0.34 | 0.12 0.03 -0.03 | 0.01 0.00 | -1.53 -1.50", "O7 | 2.87 0.66 1.83 | -0.09 -0.02 -0.04 | 0.00 0.00 | -1.52 -1.49", "O8 | -2.87 0.66 -1.83 | 0.09 -0.02 0.04 | 0.00 0.00 | -1.52 -1.49", "Zr1 | 1.66 0.65 3.75 | -0.01 0.00 -0.01 | 0.01 0.00 | 2.81 2.80", "Zr2 | -1.66 0.65 -3.75 | 0.01 0.00 0.01 | 0.01 0.00 | 2.81 2.80"]}, "curves_in_HSE06": {"columns": "x | Q in u½Å | the cell's energy in eV above its own minimum, of H_i(0) | of H_i(-1). Brackets mark a point that the curve leaves out, as one charge's electrons are changing their state there or before it, and a dash one that wasn't obtained.", "points": ["-1.41 | -3.67 | 2.665 | –", "-1.03 | -2.68 | 1.403 | (5.372)", "-0.64 | -1.66 | 0.570 | 4.315", "-0.29 | -0.75 | 0.126 | 3.127", "0.00 | 0.00 | 0.000 | 2.088", "0.17 | 0.43 | 0.046 | 1.518", "0.33 | 0.87 | 0.188 | 1.007", "0.50 | 1.30 | 0.428 | 0.580", "0.67 | 1.74 | 0.759 | 0.262", "0.83 | 2.17 | 1.170 | 0.066", "1.00 | 2.60 | 1.647 | 0.000", "1.24 | 3.24 | 2.421 | 0.139", "1.51 | 3.93 | 3.335 | 0.592", "1.79 | 4.65 | (4.400) | 1.392", "2.08 | 5.42 | – | 2.601"]}, "host_crystal": {"primitive_cell_Å": ["3.3114 3.3114 2.9940", "-3.3114 -3.3114 2.9940", "3.3114 -3.3114 -2.9940"], "supercell_matrix": [[-3, -2, -2], [2, 0, -1], [0, -1, 2]], "nearest_image_Å": 13.8, "means_over_directions_in_r²SCAN": {"optical_permittivity": 3.89, "static_permittivity": 12.4, "mean_longitudinal_optical_phonon_meV": 97}, "masses_of_one_band_and_valley_in_HSE06": {"electron": {"density_of_states": 4.3, "harmonic_mean": 3.1}, "hole": {"density_of_states": 3.8, "harmonic_mean": 2.2}}}, "notes_on_the_results": {"notes_with_values_in_HSE06_unless_they_name_another_method": ["This H_i(0) lies 0.30 eV above the lowest that was found at that charge, and so is metastable. The level between the two charges' lowest states is at 3.65 eV from the valence band's edge.", "H_i(0) is never the lowest charge (a negative U), by at least 1.08 eV: +1 and -1 are equal at 4.73 eV from the valence band's edge.", "In HSE06, DD-r²SCAN, HISS and r²SCAN an atom moves by over 0.6 Å, so one straight vibration describes the change only roughly."]}, "run_times": ["HSE06 relaxation and search for lower electronic states in our DFT code, 4 runs (181 atoms): 25 to 51 s each on one H100.", "HSE06 in our DFT code: both charges' relaxations, the points of both curves, and the searches for lower electronic states (181 atoms): 197 s on one H100.", "HSE06 relaxation of the perfect supercell, and band edges in the primitive cell, in our DFT code (180 atoms): 14 s on one H100.", "HSE06 electron–phonon couplings with the band edges in our DFT code (181 atoms): 220 s on one H100.", "DD-r²SCAN in our DFT code: both charges' relaxations, the points of both curves, and the searches for lower electronic states (181 atoms): 273 s on one H100.", "DD-r²SCAN relaxation of the perfect supercell, and band edges in the primitive cell, in our DFT code (180 atoms): 16 s on one H100.", "HISS in our DFT code: both charges' relaxations, the points of both curves, and the searches for lower electronic states (181 atoms): 275 s on one H100.", "HISS relaxation of the perfect supercell, and band edges in the primitive cell, in our DFT code (180 atoms): 27 s on one H100.", "r²SCAN in our DFT code: both charges' relaxations, the points of both curves, and the searches for lower electronic states (181 atoms): 1,023 s on 32 vCPUs (AMD EPYC 9755).", "r²SCAN relaxation of the perfect supercell, and band edges in the primitive cell, in our DFT code (180 atoms): 18 s on 32 vCPUs (AMD EPYC)."]}